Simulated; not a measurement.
{"material": "phosphorene on TiNBr", "family": "stacked monolayers of unlike semiconductors", "design": {"first": "TiNBr", "second": "phosphorene"}, "what": "The band offsets of one monolayer on another. The barrier for an electron is the second sheet's conduction edge less the first's, and for a hole the first's valence edge less the second's. Where a sheet's two faces are of different elements, the one named last faces the other sheet. A polar sheet's free structure may be given either way up. No sheet's stability was tested. Structures are Cartesian, in Å.", "method": "Each free sheet is relaxed in r²SCAN+rVV10 within its structure type, after a rough relaxation in PBEsol. Its band edges against the vacuum are HSE06's, with r²SCAN's shift by spin–orbit coupling. A slightly strained common cell, relaxed in r²SCAN+rVV10, adds the dipole that joining makes. It stands for a twisted or incommensurate stack, on which the spacing and binding depend. The sheets' mixing of states and screening of each other are left out, as are excitons, and an alloy is one ordered cell. All is in VASP, without spin polarisation.", "check_against_measurements": {"summary": "No barrier for electrons was scored against a measurement in this family. Five between dichalcogenides of Mo, W or Pt were missed by 0.07 eV on average (Baranowski 2017, Li 2021, Catanzaro 2023, Zhao 2024, Zhang 2025). The one that was found for another sheet, from MoS₂ into BN, is converted from two measurements for holes that disagree (Xing 2020, Huberich 2026), and the calculation is 1.3 eV under their mean. The barrier for holes failed its check, mostly through doubtful measurements that it missed by up to 2.8 eV, as from WSe₂ into SnS₂ (Zribi 2019). It was 0.4 to 0.5 eV too small into BN from three dichalcogenides (Ulstrup 2019, Sushko 2020, Magorrian 2022), and 0.4 too large from MoSe₂ into PbI₂ (Xiao 2020). From WS₂ into GaS it is 0.97 eV, against 0.58 for stoichiometric GaS and 0.92 for a sulphur-poor film (Lu 2021). The least change below is a guess from those misses. No binding energy was checked.", "properties": {"barrier for electrons": {"bar": "unchecked", "least_change_taken_as_resolved": "0.6 eV"}}, "failed": {"barrier for holes": "an error in a change of 1.12 eV, against a bar of 0.35 and 1.07 for predicting no change, mostly through three doubtful measurements among nine"}}, "caution": "Some of these results are doubtful; see the notes after them.", "first": {"name": "TiNBr", "formula": "TiNBr", "structure_type": "rectangular, like FeOCl", "edges_against_the_facing_vacuum_eV": {"r2SCAN": {"valence": -6.545, "conduction": -5.611}, "HSE06": {"valence": -6.939, "conduction": -5.342}, "HSE06_with_spin_orbit_shift": {"valence": -6.931, "conduction": -5.334}}, "edges_in_this_cell's_zone": ["Γ", "Γ"], "gap_eV": 1.597, "least_direct_gap_eV": 1.597, "vacuum_rise_from_far_to_facing_side_eV": -0.0, "before_relaxing": {"symbols": ["Ti", "Ti", "N", "Br", "N", "Br"], "cell": [[3.349, 0.0, 0.0], [0.0, 3.927, 0.0], [0.0, 0.0, 19.49912]], "positions": [[0.0, 0.0, 10.41612], [1.6745, 1.9635, 9.083], [0.0, 1.9635, 10.16616], [1.6745, 0.0, 12.49912], [1.6745, 0.0, 9.33296], [0.0, 1.9635, 7.0]]}, "relaxed": {"symbols": ["Ti", "Ti", "N", "Br", "N", "Br"], "cell": [[3.354744, 0.0, 0.0], [0.0, 3.920715, 0.0], [0.0, 0.0, 19.479949]], "positions": [[0.0, 0.0, 10.496397], [1.677372, 1.960358, 8.983553], [0.0, 1.960358, 10.085304], [1.677372, 0.0, 12.479949], [1.677372, 0.0, 9.394645], [0.0, 1.960358, 7.0]]}}, "second": {"name": "phosphorene", "formula": "P", "structure_type": "puckered, like black phosphorus", "edges_against_the_facing_vacuum_eV": {"r2SCAN": {"valence": -5.189, "conduction": -4.121}, "HSE06": {"valence": -5.442, "conduction": -3.887}, "HSE06_with_spin_orbit_shift": {"valence": -5.441, "conduction": -3.887}}, "edges_in_this_cell's_zone": ["0.09 Å⁻¹ from Γ", "Γ"], "gap_eV": 1.554, "least_direct_gap_eV": 1.555, "vacuum_rise_from_far_to_facing_side_eV": 0.0, "before_relaxing": {"symbols": ["P", "P", "P", "P"], "cell": [[3.2956, 0.0, 0.0], [0.0, 4.5368, 0.0], [0.0, 0.0, 16.0972]], "positions": [[0.0, 0.362944, 9.0972], [1.6478, 1.905456, 9.0972], [1.6478, 2.631344, 7.0], [0.0, -0.362944, 7.0]]}, "relaxed": {"symbols": ["P", "P", "P", "P"], "cell": [[3.280529, 0.0, 0.0], [0.0, 4.582374, 0.0], [0.0, 0.0, 16.082284]], "positions": [[0.0, 0.414175, 9.082284], [1.640265, 1.877012, 9.082284], [1.640265, 2.705361, 7.0], [0.0, 4.168199, 7.0]]}}, "alignment": "type II, with electrons in TiNBr and holes in phosphorene, 0.65 eV apart", "barriers_from_first_into_second_eV": {"electron": 0.906, "hole": -0.949}, "stack": {"principal_strains": [[0.0115, 0.0028], [-0.0028, -0.0111]], "spacing_A": 3.484, "rigid_binding_meV_per_A2": 14.29, "rise_of_second_sheet_by_the_dipole_eV": -0.541, "before_relaxing": {"symbols": ["Ti", "Ti", "N", "Br", "N", "Br", "Ti", "Ti", "N", "Br", "N", "Br", "Ti", "Ti", "N", "Br", "N", "Br", "Ti", "Ti", "N", "Br", "N", "Br", "Ti", "Ti", "N", "Br", "N", "Br", "Ti", "Ti", "N", "Br", "N", "Br", "Ti", "Ti", "N", "Br", "N", "Br", "Ti", "Ti", "N", "Br", "N", "Br", "Ti", "Ti", "N", "Br", "N", "Br", "Ti", "Ti", "N", "Br", "N", "Br", "P", "P", "P", "P", "P", "P", "P", "P", "P", "P", "P", "P", "P", "P", "P", "P", "P", "P", "P", "P", "P", "P", "P", "P", "P", "P", "P", "P", "P", "P", "P", "P", "P", "P", "P", "P"], "cell": [[7.922552, 0.0, 0.0], [-0.099511, 16.840102, 0.0], [0.0, 0.0, 24.946233]], "positions": [[-0.079609, 13.472082, 10.496397], [1.91098, 11.788071, 8.983553], [1.901029, 13.472082, 10.085304], [-0.069658, 11.788071, 12.479949], [-0.069658, 11.788071, 9.394645], [1.901029, 13.472082, 7.0], [3.881667, 13.472082, 10.496397], [5.872256, 11.788071, 8.983553], [5.862305, 13.472082, 10.085304], [3.891618, 11.788071, 12.479949], [3.891618, 11.788071, 9.394645], [5.862305, 13.472082, 7.0], [-0.059707, 10.104061, 10.496397], [1.930883, 8.420051, 8.983553], [1.920932, 10.104061, 10.085304], [-0.049756, 8.420051, 12.479949], [-0.049756, 8.420051, 9.394645], [1.920932, 10.104061, 7.0], [3.901569, 10.104061, 10.496397], [5.892159, 8.420051, 8.983553], [5.882208, 10.104061, 10.085304], [3.91152, 8.420051, 12.479949], [3.91152, 8.420051, 9.394645], [5.882208, 10.104061, 7.0], [-0.039805, 6.736041, 10.496397], [1.950785, 5.052031, 8.983553], [1.940834, 6.736041, 10.085304], [-0.029853, 5.052031, 12.479949], [-0.029853, 5.052031, 9.394645], [1.940834, 6.736041, 7.0], [3.921471, 6.736041, 10.496397], [5.912061, 5.052031, 8.983553], [5.90211, 6.736041, 10.085304], [3.931423, 5.052031, 12.479949], [3.931423, 5.052031, 9.394645], [5.90211, 6.736041, 7.0], [-0.019902, 3.36802, 10.496397], [1.970687, 1.68401, 8.983553], [1.960736, 3.36802, 10.085304], [-0.009951, 1.68401, 12.479949], [-0.009951, 1.68401, 9.394645], [1.960736, 3.36802, 7.0], [3.941374, 3.36802, 10.496397], [5.931963, 1.68401, 8.983553], [5.922012, 3.36802, 10.085304], [3.951325, 1.68401, 12.479949], [3.951325, 1.68401, 9.394645], [5.922012, 3.36802, 7.0], [0.0, 0.0, 10.496397], [1.891078, 15.156092, 8.983553], [1.980638, 0.0, 10.085304], [-0.08956, 15.156092, 12.479949], [-0.08956, 15.156092, 9.394645], [1.980638, 0.0, 7.0], [3.961276, 0.0, 10.496397], [5.852354, 15.156092, 8.983553], [5.941914, 0.0, 10.085304], [3.871716, 15.156092, 12.479949], [3.871716, 15.156092, 9.394645], [5.941914, 0.0, 7.0], [5.343952, 1.702882, 15.863949], [3.182015, 1.443802, 15.863949], [2.708629, 0.767322, 17.946233], [3.099089, 15.47722, 17.946233], [5.310781, 7.316249, 15.863949], [3.148844, 7.057169, 15.863949], [2.675459, 6.380689, 17.946233], [3.16543, 4.250485, 17.946233], [2.692044, 3.574004, 15.863949], [0.530107, 3.314924, 15.863949], [7.979274, 2.638444, 17.946233], [0.546693, 0.50824, 17.946233], [7.896348, 16.671862, 15.863949], [5.734411, 16.412782, 15.863949], [5.261026, 15.736301, 17.946233], [5.750996, 13.606098, 17.946233], [5.277611, 12.929617, 15.863949], [3.115674, 12.670537, 15.863949], [2.642289, 11.994057, 17.946233], [3.132259, 9.863853, 17.946233], [2.658874, 9.187372, 15.863949], [0.496937, 8.928292, 15.863949], [7.946103, 8.251812, 17.946233], [0.513522, 6.121608, 17.946233], [7.962689, 5.445127, 15.863949], [5.800752, 5.186047, 15.863949], [5.327366, 4.509567, 17.946233], [5.817337, 2.379363, 17.946233], [2.625703, 14.800739, 15.863949], [0.463766, 14.541659, 15.863949], [7.912933, 13.865179, 17.946233], [0.480352, 11.734975, 17.946233], [7.929518, 11.058494, 15.863949], [5.767581, 10.799414, 15.863949], [5.294196, 10.122934, 17.946233], [5.784167, 7.99273, 17.946233]]}, "relaxed": {"symbols": ["Ti", "Ti", "N", "Br", "N", "Br", "Ti", "Ti", "N", "Br", "N", "Br", "Ti", "Ti", "N", "Br", "N", "Br", "Ti", "Ti", "N", "Br", "N", "Br", "Ti", "Ti", "N", "Br", "N", "Br", "Ti", "Ti", "N", "Br", "N", "Br", "Ti", "Ti", "N", "Br", "N", "Br", "Ti", "Ti", "N", "Br", "N", "Br", "Ti", "Ti", "N", "Br", "N", "Br", "Ti", "Ti", "N", "Br", "N", "Br", "P", "P", "P", "P", "P", "P", "P", "P", "P", "P", "P", "P", "P", "P", "P", "P", "P", "P", "P", "P", "P", "P", "P", "P", "P", "P", "P", "P", "P", "P", "P", "P", "P", "P", "P", "P"], "cell": [[7.922552, 0.0, 0.0], [-0.099511, 16.840102, 0.0], [0.0, 0.0, 25.048232]], "positions": [[7.842806, 13.470935, 10.468811], [1.911537, 11.788091, 8.987555], [1.901405, 13.472069, 10.078736], [7.852594, 11.791857, 12.464622], [7.853112, 11.78813, 9.38502], [1.901277, 13.472078, 7.000053], [3.882007, 13.473378, 10.471796], [5.872075, 11.788096, 8.987403], [5.862421, 13.472091, 10.078356], [3.892852, 11.784934, 12.466878], [3.891837, 11.787766, 9.386191], [5.862439, 13.472095, 7.000022], [7.862983, 10.103611, 10.469994], [1.931884, 8.419928, 8.987479], [1.920872, 10.10415, 10.078794], [7.870203, 8.418135, 12.464188], [7.873025, 8.42, 9.38503], [1.921104, 10.104092, 7.000055], [3.902085, 10.10434, 10.469952], [5.891553, 8.41999, 8.987477], [5.882624, 10.104106, 10.078493], [3.913676, 8.420361, 12.467466], [3.911689, 8.419986, 9.386353], [5.882434, 10.104074, 7.000035], [7.882877, 6.737576, 10.468561], [1.950136, 5.052005, 8.987543], [1.941074, 6.736171, 10.078558], [-0.029995, 5.04879, 12.462981], [-0.029592, 5.051564, 9.385572], [1.941075, 6.736089, 7.000041], [3.921764, 6.734217, 10.47249], [5.913096, 5.05192, 8.987369], [5.902285, 6.736149, 10.078536], [3.931209, 5.053662, 12.46957], [3.931707, 5.052137, 9.385936], [5.902271, 6.736095, 7.00004], [-0.020044, 3.365738, 10.470376], [1.971673, 1.684007, 8.987536], [1.960948, 3.368073, 10.078739], [-0.010277, 1.682907, 12.470342], [-0.009783, 1.683818, 9.385166], [1.960956, 3.368059, 7.000064], [3.941852, 3.370175, 10.470458], [5.9314, 1.683969, 8.987504], [5.92226, 3.368091, 10.07833], [3.952587, 1.685451, 12.463147], [3.951507, 1.684069, 9.386418], [5.922191, 3.368055, 7.0], [0.000328, 0.002153, 10.471135], [1.890248, 15.156228, 8.987497], [1.980801, -3e-06, 10.078539], [7.830956, 15.158334, 12.464975], [7.833209, 15.156265, 9.385657], [1.980845, -9e-06, 7.000024], [3.961659, -0.002154, 10.469979], [5.853627, 15.156162, 8.987416], [5.942096, 5.5e-05, 10.078553], [3.875022, 15.155523, 12.467187], [3.871862, 15.155844, 9.385802], [5.942096, -7e-06, 7.000053], [5.349807, 1.707606, 15.948899], [3.174211, 1.437128, 15.953398], [2.713292, 0.770808, 18.045512], [3.094378, 15.47591, 18.044513], [5.317052, 7.318475, 15.945915], [3.142779, 7.053219, 15.945347], [2.679214, 6.383653, 18.040578], [3.161377, 4.248998, 18.040378], [2.69637, 3.575512, 15.946688], [0.524453, 3.31382, 15.949031], [0.059976, 2.640416, 18.041375], [0.542292, 0.505891, 18.042013], [-0.020552, 16.674364, 15.948266], [5.729441, 16.410856, 15.944276], [5.264276, 15.737915, 18.039376], [5.746248, 13.603234, 18.039824], [5.282585, 12.933928, 15.943582], [3.107684, 12.669143, 15.951565], [2.645672, 11.996441, 18.044013], [3.127786, 9.861612, 18.042195], [2.662545, 9.193354, 15.949074], [0.492231, 8.925101, 15.960276], [0.027003, 8.253061, 18.047808], [0.508127, 6.118775, 18.048232], [0.046606, 5.453331, 15.957776], [5.796483, 5.18201, 15.948631], [5.331298, 4.511828, 18.04151], [5.812049, 2.376404, 18.042844], [2.628485, 14.80458, 15.953657], [0.45866, 14.533753, 15.955054], [-0.005704, 13.86766, 18.045813], [0.475701, 11.733314, 18.047614], [0.013518, 11.060049, 15.958425], [5.763579, 10.79454, 15.943639], [5.297899, 10.12571, 18.039417], [5.779765, 7.990736, 18.040915]]}}, "notes_on_the_results": {"warnings": ["Whatever its alignment is said to be, the junction has next to no gap, by HSE06's or r²SCAN's edges or at the k-points of the strained stack. Electrons can then cross between the sheets, which the stack's coarse k-mesh counts badly, so the dipole, the barriers and the type of alignment are unreliable."]}, "run_times": ["r²SCAN+rVV10 relaxation of a free sheet in VASP, on 10×8 k-points (6 atoms): 735 s on 16 vCPUs (AMD EPYC).", "r²SCAN and HSE06 bands of a free sheet in VASP, on 14×12 k-points (6 atoms): 1,091 s on 16 vCPUs (Intel Xeon).", "r²SCAN bands of a free sheet with spin–orbit coupling in VASP, on 28×24 k-points (6 atoms): 1,035 s on 16 vCPUs (AMD EPYC).", "r²SCAN+rVV10 relaxation of a free sheet in VASP, on 10×7 k-points (4 atoms): 327 s on 16 vCPUs (Intel Xeon).", "r²SCAN and HSE06 bands of a free sheet in VASP, on 14×10 k-points (4 atoms): 232 s on 16 vCPUs (AMD EPYC).", "r²SCAN bands of a free sheet with spin–orbit coupling in VASP, on 42×30 k-points (4 atoms): 852 s on 16 vCPUs (AMD EPYC).", "r²SCAN+rVV10 search for the stack's spacing in VASP, on 3×2 k-points (96 atoms): 3,084 s on 60 vCPUs (AMD EPYC).", "r²SCAN+rVV10 relaxation of the stack in VASP, on 3×2 k-points (96 atoms): 1,997 s on 60 vCPUs (AMD EPYC).", "r²SCAN+rVV10 energy and dipole of the stack in VASP, on 3×2 k-points (96 atoms): 1,526 s on 60 vCPUs (AMD EPYC).", "r²SCAN+rVV10 energy and dipole of the stack's lower sheet in VASP, on 3×2 k-points (60 atoms): 615 s on 60 vCPUs (AMD EPYC).", "r²SCAN+rVV10 energy and dipole of the stack's upper sheet in VASP, on 3×2 k-points (36 atoms): 506 s on 60 vCPUs (AMD EPYC)."]}